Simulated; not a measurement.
{"subject": "A step of wet etching: the Zr–N bond of ZrF₃–NHZr(OH)₃, attacked in water by HF₂⁻, with 3 further water molecules", "context": "The cluster is a free molecule that stands for one site of the oxidised surface of a nitride of Zr, with no lattice to hold it. A metal starts with at most four neighbours here, fewer than it has in many solids, and so may react far more easily than its film. Its levels include its uptake of water, which is taken to be fast, so they aren't like for like with a nonmetal's. It can take up only the case's own few waters, which it shares with any second metal, so it may still have too few. The etchant is met in buffered and dilute HF. Clusters and etchants are crossed systematically, so this needn't be a workable etch, and one step's rate isn't a film's etch rate.", "cluster_smiles": "[OH][Zr]([OH])([OH])[NH:2][Zr:1]([F])([F])[F]", "etchant_smiles": "[F-:3].F", "numbered_atoms": "1 is the centre, 2 leaves it, and 3 or an atom like it attacks. Protons on N, O, S and halogens are free to move, so the names are of the starting forms.", "total_charge": -1, "method": {"search": "A learned potential (OrbMol-v2), with a correction for the solvent that we fitted to DFT, searched at random for the complexes, intermediates and saddles, with protons passing directly or by way of the other molecules. It kept only paths on which the named etchant breaks the named bond, though a water may bind the centre too, and which leave the cluster's other bonds whole. So an attack by another of the molecules, on another bond or on a capping group may be faster. It also left out structures with a further bridge to a metal, which can be much lower. Most of that search ran on a quicker network that we taught to copy the potential, which then refined the lowest. A second search tried more of the waters on each metal, and other ways of sharing them and their protons, at the minima and saddles of the likelier paths, and a third did so again at those that then seemed to decide the barrier. DFT converged those that seemed clearly lower, and ωB97M-V chose among them. B3LYP-D4 binds each of a metal's ligands about 10 kJ/mol more weakly than ωB97M-V. That, and its liking for H₃O⁺, were then allowed for in choosing those forms, the paths and the side wells. All structures are closed shells, so no path by way of radicals, or of the solid's own electrons and holes, was searched.", "structures_and_vibrations": "B3LYP-D4 in PySCF, in a C-PCM continuum of water with SMD's radii (but at least 2 Å for metals), then converged the lowest candidates, followed each saddle downhill to both its ends by relaxations in short steps, and gave the vibrations, by differences of its forces. Its basis is def2-SVP on H to F, and def2-TZVP on heavier atoms without the main groups' f functions, with diffuse functions on N, chalcogens and halogens. Every structure, vibration and energy here is from DFT or beyond. ", "energies": "Final energies are single points by PySCF, in the def2-TZVPD basis with density fitting, in SMD's continuum of water at 25 °C, with SMD18's radii for Br and I and at least 2 Å for each metal. Elements past Kr have def2's scalar-relativistic core potentials, and there is no other relativity, no spin–orbit coupling and no counterpoise correction. The second continuum is C-PCM, with 1.2 times the van der Waals radii (1.32 Å for H, and at least 2.4 Å for metals) and no surface tensions. The values in a vacuum are on the same structures. There most ions with two or more negative charges don't bind their last electrons, which only the basis holds in. CCSD(T) is a composite estimate of its basis limit in a vacuum, with ωB97M-V's solvation energy added: Hartree–Fock in quadruple zeta, MP2's correlation extrapolated from triple and quadruple zeta (both by PySCF), and Psi4's DLPNO-CCSD(T) less its local MP2 in triple zeta, with its normal cut-offs, but for a tight one on pairs and looser ones on triples. The bases are jun-cc-pV(n+d)Z for H, B to F and Al to Cl, cc-pwCVnZ for the d block, and aug-cc-pwCVnZ less its highest diffuse shell for the heavier p block, with core potentials from Cu on. The d block's outer cores and the heavier p block's d shells are correlated, and other cores are frozen. On 14 small reactions of ours, the local approximation was 0.014 eV (0.6% of their mean size) from canonical CCSD(T) on average, and at most 0.04 eV (3%), and bound every complex a little too weakly.", "charges_and_bond_orders": "Charges, Wiberg's bond orders (both in intrinsic atomic orbitals) and frontier levels are ωB97M-V's in SMD. Atoms are numbered by their lines in that point's own structure, and angles are in degrees.", "free_energies": "A free energy adds to each method's energy the zero-point and thermal terms of a rigid rotor and harmonic oscillator, with Grimme's free-rotor entropy for soft modes, at 1 mol/L. Each state is the lowest arrangement that was found for it, with no symmetry number or entropy of conformers, so values are for one bond. Changes of conformer and of hydrogen bonds, the moves of protons away from an intermediate's centre or within the reactants' and products' complexes, and a metal's uptake of water are all taken to be fast.", "barriers_and_rates": "The barrier is the largest rise in free energy along the path, from the separate reactants, their complex, or any intermediate that is reached before that rise's top. B3LYP-D4, with estimated thermal terms, judges which minima off the path are so reached. But where such a minimum seemed deep enough to raise the barrier, and its way in lay within about 30 kJ/mol of that top, ωB97M-V at 25 °C settles it for all methods. Every method's barrier is along the path that is lowest by ωB97M-V, which needn't be its own lowest. Rates are Eyring's, with no tunnelling or recrossing. The continuum is that of pure water at 25 °C at every temperature, which is a rough stand-in for a hot or concentrated bath, and its own entropy is counted in the energy. Bringing molecules together costs a gas's entropy here, so a barrier from the separate reactants probably grows too fast with temperature, by roughly 15 kJ/mol in 100 K, and these rates give no reliable activation energy."}, "known_errors": "These calculations missed their check against measurements, in every method. On 31 measured rates of molecules in water, ωB97M-V's barriers are 13 kJ/mol (17%) off on average, which is over a hundredfold in rate. It orders 49 of 53 clearly different pairs of molecules' rates rightly, but its differences are about as far off as the measured ones are large. Against 19 etch rates of Si, Ge and their compounds, each taken as one site's barrier, it's 27 kJ/mol (30%) off, and orders only 16 of 21 clear pairs rightly, so it doesn't predict selectivities. Its 22 activation energies are 30 kJ/mol (51%) too low on average. No molecule tested an oxidation, fluoride's attack on Si, or any bond of Si or Ge but Si–O, and nothing tested HfO₂, ZrO₂, a low-k film or any III–V compound but AlN. For metals, ωB97M-V's barriers are 15 kJ/mol (29%) too low on average for eight exchanges on dissolved Al and Ga. Against nine etch rates of metals' oxides they are 44 (54%) too low, and order only 8 of 14 clear pairs rightly. In our own tests, three new searches in place of the one, with an earlier and less thorough way of following them up, moved 102 barriers by 4 kJ/mol (6%) on average, 13 of them by over 10, and by at most 26. Converging and vibrating the structures again in a triple-zeta basis on every atom moved 21 smaller cases' barriers by 1.2 kJ/mol (1.4%) on average, and by at most 4. The forces leave out the grid's response. Adding it, on a finer grid, moved 34 structures' free energies by 0.3 kJ/mol on average (0.4% of a typical barrier), and by at most 3.", "separate_reactants": {"about": "The zero of every level is the cluster alone at 1 mol/L, and the etchant together with its waters at 1 mol/L, each in the continuum. Its metal has taken up no more water there, so the other levels include any that it then binds. The etchant's waters are arranged as in a further search, for forms with fewer hydrogen bonds, whose softer vibrations lower the free energy. ", "cluster": {"centre": "Zr6", "centre's_charge": 1.94, "centre's_neighbours": [{"atoms": "Zr6–N5", "group": "NH(Zr), which leaves", "length_ang": 2.007, "bond_order": 1.05, "charge": -1.04, "hydrogen_bonds_accepted": 0}, {"atoms": "Zr6–F7", "group": "F", "length_ang": 1.962, "bond_order": 0.72, "charge": -0.56, "hydrogen_bonds_accepted": 0, "angle_from_the_leaving_atom": 108}, {"atoms": "Zr6–F8", "group": "F", "length_ang": 1.952, "bond_order": 0.76, "charge": -0.55, "hydrogen_bonds_accepted": 0, "angle_from_the_leaving_atom": 108}, {"atoms": "Zr6–F9", "group": "F", "length_ang": 1.961, "bond_order": 0.72, "charge": -0.56, "hydrogen_bonds_accepted": 0, "angle_from_the_leaving_atom": 107}], "highest_filled_eV": -9.809, "lowest_empty_eV": 0.483}, "etchant_with_its_waters": {"molecules": "HF₂⁻ + 3 H₂O", "highest_filled_eV": -11.33, "imaginary_modes_counted_as_real_per_cm": ["52i"]}}, "mechanism": "binding first: the metal takes a new group, beside its waters or in place of one, and the bond breaks afterwards", "lowest_path_found": [{"point": "the reactants' complex", "molecules": "Zr₂H₁₁NO₆F₃⁺ + 2 F⁻", "free_energy_at_25_C_kJ_per_mol": {"ωB97M-V": -141.3, "PBE0-D3(BJ)": -127.2, "r²SCAN-D4": -147.5, "LC-ωPBE-D3(BJ)": -144.9, "ωB97M-V in C-PCM": -177.2}, "energy_without_thermal_terms_by_ωB97M-V_kJ_per_mol": -250.0, "centre": "Zr6", "centre's_charge": 1.89, "centre's_neighbours": [{"atoms": "Zr6–N5", "group": "NH₂(Zr), which leaves", "length_ang": 2.302, "bond_order": 0.43, "charge": -0.99, "hydrogen_bonds_accepted": 0}, {"atoms": "Zr6–F7", "group": "F", "length_ang": 1.972, "bond_order": 0.72, "charge": -0.56, "hydrogen_bonds_accepted": 0, "angle_from_the_leaving_atom": 89}, {"atoms": "Zr6–F8", "group": "F", "length_ang": 1.994, "bond_order": 0.68, "charge": -0.57, "hydrogen_bonds_accepted": 0, "angle_from_the_leaving_atom": 174}, {"atoms": "Zr6–F9", "group": "F", "length_ang": 1.979, "bond_order": 0.7, "charge": -0.57, "hydrogen_bonds_accepted": 0, "angle_from_the_leaving_atom": 87}, {"atoms": "Zr6–O12", "group": "OH₂", "length_ang": 2.242, "bond_order": 0.38, "charge": -0.75, "hydrogen_bonds_accepted": 0, "angle_from_the_leaving_atom": 87}, {"atoms": "Zr6–O14", "group": "OH₂", "length_ang": 2.181, "bond_order": 0.45, "charge": -0.76, "hydrogen_bonds_accepted": 0, "angle_from_the_leaving_atom": 86}]}, {"point": "saddle 1", "what": "Between the two ends of its descents, Zr6–F11 forms.", "unstable_mode_per_cm": "85i", "that_mode_mostly_changes": ["Zr6–F11"], "free_energy_at_25_C_kJ_per_mol": {"ωB97M-V": -115.8, "PBE0-D3(BJ)": -94.6, "r²SCAN-D4": -118.4, "LC-ωPBE-D3(BJ)": -116.9, "ωB97M-V in C-PCM": -157.5}, "energy_without_thermal_terms_by_ωB97M-V_kJ_per_mol": -216.7, "centre": "Zr6", "centre's_charge": 1.88, "centre's_neighbours": [{"atoms": "Zr6–N5", "group": "NH₂(Zr), which leaves", "length_ang": 2.265, "bond_order": 0.47, "charge": -0.98, "hydrogen_bonds_accepted": 0}, {"atoms": "Zr6–F7", "group": "F", "length_ang": 1.996, "bond_order": 0.67, "charge": -0.59, "hydrogen_bonds_accepted": 0, "angle_from_the_leaving_atom": 149}, {"atoms": "Zr6–F8", "group": "F", "length_ang": 2.023, "bond_order": 0.59, "charge": -0.59, "hydrogen_bonds_accepted": 1, "angle_from_the_leaving_atom": 84}, {"atoms": "Zr6–F9", "group": "F", "length_ang": 1.989, "bond_order": 0.67, "charge": -0.59, "hydrogen_bonds_accepted": 0, "angle_from_the_leaving_atom": 84}, {"atoms": "Zr6–F11", "group": "F", "length_ang": 3.341, "bond_order": 0.05, "charge": -0.71, "hydrogen_bonds_accepted": 2, "angle_from_the_leaving_atom": 81}, {"atoms": "Zr6–O14", "group": "OH", "length_ang": 1.959, "bond_order": 0.96, "charge": -0.82, "hydrogen_bonds_accepted": 0, "angle_from_the_leaving_atom": 103}]}, {"point": "intermediate 1", "what": "an intermediate with the bond whole, and a new group other than water on the metal", "molecules": "Zr₂H₁₁NO₆F₄ + F⁻", "free_energy_at_25_C_kJ_per_mol": {"ωB97M-V": -196.2, "PBE0-D3(BJ)": -166.8, "r²SCAN-D4": -193.6, "LC-ωPBE-D3(BJ)": -194.8, "ωB97M-V in C-PCM": -250.4}, "energy_without_thermal_terms_by_ωB97M-V_kJ_per_mol": -299.5, "centre": "Zr6", "centre's_charge": 1.84, "centre's_neighbours": [{"atoms": "Zr6–N5", "group": "NH₂(Zr), which leaves", "length_ang": 2.329, "bond_order": 0.4, "charge": -0.98, "hydrogen_bonds_accepted": 0}, {"atoms": "Zr6–F7", "group": "F", "length_ang": 2.028, "bond_order": 0.61, "charge": -0.62, "hydrogen_bonds_accepted": 0, "angle_from_the_leaving_atom": 85}, {"atoms": "Zr6–F8", "group": "F", "length_ang": 2.013, "bond_order": 0.64, "charge": -0.6, "hydrogen_bonds_accepted": 0, "angle_from_the_leaving_atom": 173}, {"atoms": "Zr6–F9", "group": "F", "length_ang": 2.006, "bond_order": 0.64, "charge": -0.61, "hydrogen_bonds_accepted": 0, "angle_from_the_leaving_atom": 88}, {"atoms": "Zr6–F11", "group": "F", "length_ang": 2.05, "bond_order": 0.54, "charge": -0.6, "hydrogen_bonds_accepted": 1, "angle_from_the_leaving_atom": 83}, {"atoms": "Zr6–O14", "group": "OH", "length_ang": 2.089, "bond_order": 0.62, "charge": -0.87, "hydrogen_bonds_accepted": 1, "angle_from_the_leaving_atom": 91}]}, {"point": "saddle 2", "what": "Between the two ends of its descents, Zr6–F10 forms.", "unstable_mode_per_cm": "119i", "that_mode_mostly_changes": ["Zr6–F10"], "free_energy_at_25_C_kJ_per_mol": {"ωB97M-V": -176.7, "PBE0-D3(BJ)": -142.7, "r²SCAN-D4": -174.8, "LC-ωPBE-D3(BJ)": -171.9, "ωB97M-V in C-PCM": -236.3}, "energy_without_thermal_terms_by_ωB97M-V_kJ_per_mol": -275.6, "centre": "Zr6", "centre's_charge": 1.86, "centre's_neighbours": [{"atoms": "Zr6–N5", "group": "NH₂(Zr), which leaves", "length_ang": 2.24, "bond_order": 0.51, "charge": -0.99, "hydrogen_bonds_accepted": 0}, {"atoms": "Zr6–F7", "group": "F", "length_ang": 2.013, "bond_order": 0.63, "charge": -0.61, "hydrogen_bonds_accepted": 0, "angle_from_the_leaving_atom": 85}, {"atoms": "Zr6–F8", "group": "F", "length_ang": 1.983, "bond_order": 0.69, "charge": -0.57, "hydrogen_bonds_accepted": 0, "angle_from_the_leaving_atom": 118}, {"atoms": "Zr6–F9", "group": "F", "length_ang": 2.01, "bond_order": 0.65, "charge": -0.6, "hydrogen_bonds_accepted": 0, "angle_from_the_leaving_atom": 149}, {"atoms": "Zr6–F10", "group": "FH", "length_ang": 3.034, "bond_order": 0.07, "charge": -0.65, "hydrogen_bonds_accepted": 0, "angle_from_the_leaving_atom": 63}, {"atoms": "Zr6–F11", "group": "F", "length_ang": 2.046, "bond_order": 0.54, "charge": -0.59, "hydrogen_bonds_accepted": 1, "angle_from_the_leaving_atom": 97}, {"atoms": "Zr6–O13", "group": "OH₂", "length_ang": 2.297, "bond_order": 0.33, "charge": -0.73, "hydrogen_bonds_accepted": 0, "angle_from_the_leaving_atom": 74}]}, {"point": "intermediate 2", "what": "an intermediate with the bond whole, and a new group other than water on the metal", "molecules": "Zr₂H₉NO₅F₅⁻ + H₂O", "free_energy_at_25_C_kJ_per_mol": {"ωB97M-V": -237.1, "PBE0-D3(BJ)": -201.5, "r²SCAN-D4": -230.1, "LC-ωPBE-D3(BJ)": -229.9, "ωB97M-V in C-PCM": -292.4}, "energy_without_thermal_terms_by_ωB97M-V_kJ_per_mol": -342.7, "centre": "Zr6", "centre's_charge": 1.87, "centre's_neighbours": [{"atoms": "Zr6–N5", "group": "NH₂(Zr), which leaves", "length_ang": 2.284, "bond_order": 0.45, "charge": -1.0, "hydrogen_bonds_accepted": 0}, {"atoms": "Zr6–F7", "group": "F", "length_ang": 2.007, "bond_order": 0.64, "charge": -0.61, "hydrogen_bonds_accepted": 0, "angle_from_the_leaving_atom": 87}, {"atoms": "Zr6–F8", "group": "F", "length_ang": 2.015, "bond_order": 0.64, "charge": -0.6, "hydrogen_bonds_accepted": 0, "angle_from_the_leaving_atom": 174}, {"atoms": "Zr6–F9", "group": "F", "length_ang": 2.021, "bond_order": 0.6, "charge": -0.59, "hydrogen_bonds_accepted": 1, "angle_from_the_leaving_atom": 84}, {"atoms": "Zr6–F10", "group": "F", "length_ang": 2.055, "bond_order": 0.53, "charge": -0.6, "hydrogen_bonds_accepted": 1, "angle_from_the_leaving_atom": 97}, {"atoms": "Zr6–F11", "group": "F", "length_ang": 2.043, "bond_order": 0.55, "charge": -0.6, "hydrogen_bonds_accepted": 1, "angle_from_the_leaving_atom": 81}]}, {"point": "saddle 3", "what": "Between the two ends of its descents, Zr6–N5 breaks.", "unstable_mode_per_cm": "99i", "that_mode_mostly_changes": ["N5–Zr6"], "free_energy_at_25_C_kJ_per_mol": {"ωB97M-V": -176.4, "PBE0-D3(BJ)": -138.3, "r²SCAN-D4": -172.1, "LC-ωPBE-D3(BJ)": -164.7, "ωB97M-V in C-PCM": -234.2}, "energy_without_thermal_terms_by_ωB97M-V_kJ_per_mol": -274.7, "centre": "Zr6", "centre's_charge": 1.88, "centre's_neighbours": [{"atoms": "Zr6–N5", "group": "NH₂(Zr), which leaves", "length_ang": 3.236, "bond_order": 0.08, "charge": -0.98, "hydrogen_bonds_accepted": 0}, {"atoms": "Zr6–F7", "group": "F", "length_ang": 2.033, "bond_order": 0.6, "charge": -0.63, "hydrogen_bonds_accepted": 0, "angle_from_the_leaving_atom": 137}, {"atoms": "Zr6–F8", "group": "F", "length_ang": 2.032, "bond_order": 0.58, "charge": -0.62, "hydrogen_bonds_accepted": 1, "angle_from_the_leaving_atom": 61}, {"atoms": "Zr6–F9", "group": "F", "length_ang": 2.002, "bond_order": 0.66, "charge": -0.6, "hydrogen_bonds_accepted": 0, "angle_from_the_leaving_atom": 143}, {"atoms": "Zr6–F10", "group": "F", "length_ang": 2.046, "bond_order": 0.54, "charge": -0.59, "hydrogen_bonds_accepted": 1, "angle_from_the_leaving_atom": 85}, {"atoms": "Zr6–F11", "group": "F", "length_ang": 2.0, "bond_order": 0.64, "charge": -0.6, "hydrogen_bonds_accepted": 0, "angle_from_the_leaving_atom": 75}, {"atoms": "Zr6–O13", "group": "OH₂", "length_ang": 2.28, "bond_order": 0.34, "charge": -0.74, "hydrogen_bonds_accepted": 0, "angle_from_the_leaving_atom": 65}]}, {"point": "the products' complex", "molecules": "ZrH₉NO₅ + ZrH₂OF₅⁻", "free_energy_at_25_C_kJ_per_mol": {"ωB97M-V": -298.8, "PBE0-D3(BJ)": -263.8, "r²SCAN-D4": -295.4, "LC-ωPBE-D3(BJ)": -294.5, "ωB97M-V in C-PCM": -361.1}, "energy_without_thermal_terms_by_ωB97M-V_kJ_per_mol": -394.6, "centre": "Zr6", "centre's_charge": 1.89, "centre's_neighbours": [{"atoms": "Zr6–N5", "group": "NH₃(Zr), which leaves", "length_ang": 6.552, "bond_order": 0, "charge": -0.81, "hydrogen_bonds_accepted": 0}, {"atoms": "Zr6–F7", "group": "F", "length_ang": 2.047, "bond_order": 0.54, "charge": -0.59, "hydrogen_bonds_accepted": 1}, {"atoms": "Zr6–F8", "group": "F", "length_ang": 2.006, "bond_order": 0.63, "charge": -0.61, "hydrogen_bonds_accepted": 0}, {"atoms": "Zr6–F9", "group": "F", "length_ang": 1.988, "bond_order": 0.68, "charge": -0.58, "hydrogen_bonds_accepted": 0}, {"atoms": "Zr6–F10", "group": "F", "length_ang": 2.001, "bond_order": 0.65, "charge": -0.6, "hydrogen_bonds_accepted": 0}, {"atoms": "Zr6–F11", "group": "F", "length_ang": 2.033, "bond_order": 0.57, "charge": -0.6, "hydrogen_bonds_accepted": 1}, {"atoms": "Zr6–O13", "group": "OH₂", "length_ang": 2.234, "bond_order": 0.37, "charge": -0.75, "hydrogen_bonds_accepted": 0}]}], "barrier": {"at_25_C_kJ_per_mol": {"ωB97M-V": 60.7, "PBE0-D3(BJ)": 63.2, "r²SCAN-D4": 58.0, "LC-ωPBE-D3(BJ)": 65.2, "ωB97M-V in C-PCM": 58.3}, "range_over_the_methods_kJ_per_mol": 7.2, "that_range_as_percent_of_ωB97M-V's_barrier": 12, "by_ωB97M-V_it_runs": "from intermediate 2 to saddle 3", "its_parts_by_ωB97M-V_kJ_per_mol": {"energy_in_a_vacuum": 153.4, "the_continuum": -85.4, "zero_point_energy": -7.1, "thermal_enthalpy": 0.5, "minus_T_times_entropy": -0.6}, "the_same_rise_by_the_structures'_B3LYP-D4_kJ_per_mol": 62.6}, "rates": [{"celsius": 25, "barrier_by_ωB97M-V_kJ_per_mol": 60.7, "log10_of_the_rate_per_second_with_1_mol_per_L_of_etchant": {"ωB97M-V": 2.2, "PBE0-D3(BJ)": 1.7, "r²SCAN-D4": 2.6, "LC-ωPBE-D3(BJ)": 1.4, "ωB97M-V in C-PCM": 2.6}}, {"celsius": 80, "barrier_by_ωB97M-V_kJ_per_mol": 60.5, "log10_of_the_rate_per_second_with_1_mol_per_L_of_etchant": {"ωB97M-V": 3.9, "PBE0-D3(BJ)": 3.5, "r²SCAN-D4": 4.3, "LC-ωPBE-D3(BJ)": 3.2, "ωB97M-V in C-PCM": 4.3}}], "net_reaction": {"about": "That bond's reaction with the neutral reagent, between separate molecules in the continuum with no explicit water, each at 1 mol/L but for water, which is pure. The form of [NH2][Zr]([OH])([OH])[OH] that is used has NH₃(Zr) and O(Zr) in place of the named form's NH₂(Zr) and OH(Zr), since none was found that is clearly lower by ωB97M-V. Against eight measured equilibria, ωB97M-V's net reactions are 28 kJ/mol (109%) too favourable for the four in which HF replaces a borate's OH, and 6 (47%) off on average for the rest. Against the NBS tables (Wagman et al., J. Phys. Chem. Ref. Data 11, Suppl. 2, 1982), ωB97M-V in SMD hydrates a lone HF 14 kJ/mol (43%) too weakly, and a water 4 kJ/mol (16%) too strongly, which by itself makes the side with HF too high.", "smiles": "F + [OH][Zr]([OH])([OH])[NH][Zr]([F])([F])[F] >> [F][Zr]([F])([F])[F] + [NH2][Zr]([OH])([OH])[OH]", "free_energy_at_25_C_kJ_per_mol": {"ωB97M-V": -104.8, "PBE0-D3(BJ)": -102.2, "r²SCAN-D4": -111.2, "LC-ωPBE-D3(BJ)": -112.2, "CCSD(T)": -118.6, "ωB97M-V in C-PCM": -80.8}, "energy_without_thermal_terms_by_ωB97M-V_kJ_per_mol": -111.4}, "other_saddles_or_held_points": {"about": "These are the structures' own B3LYP-D4 energies, with no thermal terms, above the reactants' complex. None is on the paths above.", "list": [{"between": ["the products' complex", "intermediate 1"], "is_a_saddle": true, "energy_kJ_per_mol": 22.9, "changing_bonds_ang": ["N–Zr 3.52"]}]}, "starts_in_the_search": 10340, "series": ["MF₃–NHM(OH)₃, in which what changes is the element M", "ZrF₃–NHZr(OH)₃ with each etchant"], "structures_ang": {"the separate cluster": ["O 0.910 1.630 2.292", "Zr 0.044 0.120 1.326", "O 1.282 -1.317 0.774", "O -1.541 -0.437 2.387", "N -0.583 0.780 -0.550", "Zr -0.047 -0.054 -2.295", "F 1.909 0.024 -2.418", "F -0.896 0.964 -3.727", "F -0.626 -1.928 -2.252", "H 1.824 1.933 2.192", "H 1.152 -2.274 0.700", "H -2.240 -1.053 2.127", "H -1.188 1.612 -0.557"], "the reactants' complex": ["O 2.491 -0.505 0.826", "Zr 0.641 -1.613 0.173", "O -1.286 -2.179 -0.285", "O 1.156 -1.282 -1.691", "N -0.344 -0.057 1.437", "Zr -1.532 1.649 0.448", "F -0.782 2.904 1.772", "F -2.542 3.013 -0.598", "F -3.113 0.955 1.416", "F 2.526 1.827 0.083", "F -0.192 0.620 -2.908", "O -2.018 0.199 -1.192", "O 1.303 -3.257 1.070", "O 0.231 1.975 -0.794", "H 2.741 -0.545 1.762", "H 1.197 1.931 -0.431", "H 0.699 -0.585 -2.235", "H -1.004 -0.532 2.062", "H -1.891 -2.540 0.381", "H -1.393 0.311 -1.980", "H -1.906 -0.758 -0.905", "H 0.357 0.369 2.052", "H 2.550 0.493 0.535", "H 0.198 1.515 -1.689", "H 1.913 -3.909 0.694"], "saddle 1": ["O -1.562 -2.331 0.473", "Zr -0.374 -0.874 1.065", "O -1.693 0.519 -0.170", "O 0.803 -1.782 2.350", "N 0.986 -0.982 -0.717", "Zr 0.843 0.240 -2.618", "F 0.227 1.893 -3.552", "F -1.068 -0.426 -2.644", "F 2.386 1.238 -1.858", "F -0.187 1.781 3.628", "F -0.275 2.523 -0.449", "O 0.745 1.083 1.340", "O -1.567 0.005 2.741", "O 1.647 -0.937 -3.962", "H -2.271 -2.457 -0.171", "H -1.208 1.413 -0.327", "H 1.477 -1.652 3.029", "H 0.920 -1.959 -1.029", "H -1.813 0.143 -1.066", "H 0.450 1.761 0.646", "H 0.508 1.472 2.235", "H 1.947 -0.873 -0.374", "H -2.444 0.348 2.505", "H 2.561 -0.941 -4.283", "H -1.040 0.796 3.208"], "intermediate 1": ["O 0.094 -2.706 -0.336", "Zr 0.830 -1.033 0.428", "O 0.886 -1.258 2.678", "O -1.321 -0.651 1.065", "N 0.675 0.056 -1.494", "Zr -1.138 1.348 -2.177", "F 0.245 2.410 -3.211", "F -2.551 2.660 -2.757", "F -1.358 0.095 -3.729", "F 0.669 1.008 3.566", "F -0.730 2.400 -0.465", "O 0.994 1.128 1.079", "O 2.749 -1.476 0.414", "O -2.454 0.171 -1.060", "H -0.810 -2.954 -0.574", "H 0.790 -0.343 3.171", "H -1.862 -0.325 0.252", "H 0.821 -0.633 -2.240", "H 1.691 -1.678 3.017", "H 0.364 1.724 0.609", "H 0.852 1.237 2.078", "H 1.477 0.693 -1.562", "H -1.451 0.003 1.768", "H -3.013 -0.512 -1.457", "H 3.552 -1.364 0.938"], "saddle 2": ["O -1.333 -0.653 1.789", "Zr -1.672 -0.286 -0.232", "O -2.992 -1.683 -0.815", "O -0.936 -0.077 -2.252", "N 0.063 1.244 -0.004", "Zr 2.248 0.850 0.292", "F 2.271 2.622 1.247", "F 3.512 1.596 -1.043", "F 3.737 0.258 1.506", "F 1.210 0.813 -2.558", "F 2.258 -1.032 -0.512", "O -0.123 -2.056 -0.300", "O 1.184 -0.070 2.108", "O -3.011 1.186 -0.051", "H -1.873 -0.158 2.423", "H -3.003 -2.475 -1.367", "H -1.143 -0.778 -2.887", "H -0.240 1.802 0.801", "H -0.138 -2.615 0.492", "H -2.913 2.084 0.294", "H 1.660 -0.709 2.659", "H 0.022 1.887 -0.803", "H 0.210 -0.347 2.066", "H 0.818 -1.764 -0.405", "H 0.182 0.363 -2.451"], "intermediate 2": ["O -0.674 1.135 2.337", "Zr 0.207 -0.521 1.542", "O -1.024 -1.870 2.354", "O 1.474 1.115 0.485", "N -1.042 -0.518 -0.366", "Zr -0.437 0.001 -2.506", "F -2.235 -0.680 -3.082", "F -0.053 0.349 -4.453", "F -1.111 1.844 -2.024", "F 1.464 0.661 -2.088", "F 0.383 -1.868 -2.400", "O 1.806 -0.928 2.688", "O -0.450 3.066 0.390", "O 1.306 -1.971 0.109", "H -1.469 1.058 2.885", "H -1.954 -2.057 2.168", "H 1.649 0.910 -0.466", "H 1.080 -2.031 -0.850", "H 2.683 -1.296 2.513", "H -1.438 -1.464 -0.418", "H -0.755 2.459 1.106", "H -0.798 2.682 -0.441", "H 2.260 -2.119 0.194", "H -1.840 0.079 -0.122", "H 0.966 1.964 0.447"], "saddle 3": ["O 1.191 0.670 -2.981", "Zr 0.549 1.113 -1.112", "O 2.849 1.786 -0.949", "O 0.773 1.319 0.953", "N -1.319 0.181 -1.046", "Zr -1.816 -1.905 1.378", "F -2.174 -1.809 3.377", "F -1.729 -2.612 -0.525", "F -2.148 -3.840 1.771", "F 0.221 -2.083 1.427", "F -3.630 -1.180 0.953", "O 1.468 -0.983 -0.617", "O -1.291 0.222 2.007", "O -0.103 2.993 -1.417", "H 2.058 0.384 -3.299", "H 3.473 1.438 -1.606", "H 1.586 1.133 1.441", "H 3.300 1.721 -0.093", "H 1.485 -1.625 -1.343", "H -2.199 0.687 -0.939", "H -1.241 0.297 2.972", "H 1.058 -1.445 0.157", "H -0.383 3.624 -0.739", "H -1.524 -0.755 -1.394", "H -0.453 0.671 1.624"], "the products' complex": ["O 2.706 -1.909 0.990", "Zr 1.068 -0.738 1.141", "O 0.239 -1.236 -0.724", "O -1.037 0.274 1.363", "N -0.266 -2.666 1.759", "Zr -1.004 2.421 -2.303", "F -1.975 1.444 -0.789", "F -2.362 1.694 -3.589", "F -1.989 4.123 -2.011", "F 0.110 3.107 -3.817", "F 0.423 2.922 -0.945", "O 1.803 1.013 0.491", "O 0.145 0.519 -2.526", "O 1.098 -0.456 3.147", "H 3.245 -2.229 1.726", "H -0.512 -1.833 -0.846", "H -1.134 0.894 2.101", "H 0.512 -0.746 3.857", "H 0.183 -0.223 -1.793", "H 0.057 -3.085 2.636", "H 1.348 1.724 0.000", "H 0.254 0.097 -3.391", "H -1.250 -2.424 1.900", "H -0.250 -3.413 1.058", "H -1.411 0.724 0.564"]}, "run_times": ["search by a learned potential (OrbMol-v2) plus a model of solvation (25 atoms): 629 s on 32 vCPUs (AMD EPYC).", "convergence of saddles, with the descents to their ends, by B3LYP-D4 in C-PCM water, in PySCF, 7 runs (25 atoms): 944 to 1,920 s each on 16 vCPUs (AMD EPYC, Intel Xeon).", "relaxation of the lowest candidates by B3LYP-D4 in C-PCM water, in PySCF, 5 runs (25 atoms): 282 to 931 s each on 16 vCPUs (AMD EPYC, Intel Xeon).", "search by a learned potential (OrbMol-v2) plus a model of solvation, 7 runs (10 to 25 atoms): 28 to 1,779 s each on 16 vCPUs (AMD EPYC, Intel Xeon).", "vibrations by B3LYP-D4 in C-PCM water, in PySCF, 8 runs (25 atoms): 586 to 1,118 s each on 32 vCPUs (AMD EPYC, Intel Xeon).", "def2-TZVPD single points in PySCF, in four functionals in SMD water, and in ωB97M-V also in C-PCM and a vacuum, 12 runs (25 atoms): 649 to 1,377 s each on 8 vCPUs (AMD EPYC, Intel Xeon).", "relaxation of the lowest candidates by B3LYP-D4 in C-PCM water, in PySCF (13 atoms): 342 s on 8 vCPUs (AMD EPYC).", "vibrations by B3LYP-D4 in C-PCM water, in PySCF (13 atoms): 264 s on 16 vCPUs (AMD EPYC).", "relaxation of the lowest candidates by B3LYP-D4 in C-PCM water, in PySCF, 7 runs (2 to 12 atoms): 12 to 130 s each on 4 vCPUs (AMD EPYC, Intel Xeon).", "vibrations by B3LYP-D4 in C-PCM water, in PySCF, 6 runs (2 to 12 atoms): 7 to 189 s each on 4 vCPUs (AMD EPYC, Intel Xeon).", "def2-TZVPD single points in PySCF, in four functionals in SMD water, and in ωB97M-V also in C-PCM and a vacuum, 6 runs (2 to 13 atoms): 11 to 357 s each on 4 vCPUs (AMD EPYC, Intel Xeon).", "search by a learned potential (OrbMol-v2) plus a model of solvation, 3 runs (2 to 10 atoms): 11 to 226 s each on 4 vCPUs (AMD EPYC)."]}